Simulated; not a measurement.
{"series": "Single impacts of an atom at 5 eV on Si₀.₅Ge₀.₅(100)-(2×1), with one Cl on each dimer atom, along the normal, aimed at a point 0.1 Å from the highest Si atom", "what_changes": "the projectile", "about": "These values are gathered from the members' own records, and the series may have further members that aren't given here. A pair of members is compared in the methods that have both. The methods disagree on it if two put it in opposite orders, each by more than any stated margin, and it's otherwise too close to tell if one is within that margin. Signs are counted likewise. A percentage is null where the mean size is within the margin. Agreement between methods doesn't show that they're right.", "quantities": [{"quantity": "the projectile's greatest depth beneath the host's highest atom, in Å", "methods_and_checks": ["Each value is from one trajectory of a neutral atom into a slab at rest, by Born–Oppenheimer dynamics in VASP in the functional that is named. It hasn't been checked against measurements."], "members": [{"member": "H", "note": "Its own record lists a doubt.", "r²SCAN": -2.09}, {"member": "F", "note": "Its own record lists a doubt.", "r²SCAN": -2.91}]}, {"quantity": "the greatest kinetic energy of any of the slab's atoms, in eV", "methods_and_checks": ["Each value is from one trajectory of a neutral atom into a slab at rest, by Born–Oppenheimer dynamics in VASP in the functional that is named. It hasn't been checked against measurements."], "members": [{"member": "H", "note": "Its own record lists a doubt.", "r²SCAN": 0.23}, {"member": "F", "note": "Its own record lists a doubt.", "r²SCAN": 2.87}]}, {"quantity": "the potential energy at the step with the greatest force on the projectile, in eV", "methods_and_checks": ["Single points in VASP on structures from one r²SCAN trajectory for each member, counted from the slab at rest and the projectile far away. All the methods share those structures, and what an impact leaves is partly chance, so their agreement doesn't make a jump between members a trend. No such energy has been checked against a measurement."], "members": [{"member": "H", "note": "Its own record lists a doubt.", "r²SCAN": 2.98, "r²SCAN+rVV10": 2.93, "PBEsol": 2.66, "RPBE": 3.02, "HSE06": 3.1}, {"member": "F", "note": "Its own record lists a doubt.", "r²SCAN": 2.67, "r²SCAN+rVV10": 2.6, "PBEsol": 1.91, "RPBE": 2.78}], "agreement": {"margin": 0.2, "all methods": {"on_each_member's_sign": {"agree": 2, "disagree": 0}, "on_each_pair's_order": {"agree": 1, "disagree": 0}}, "r²SCAN+rVV10 against r²SCAN": {"on_each_member's_sign": {"agree": 2, "disagree": 0}, "on_each_pair's_order": {"agree": 1, "disagree": 0}, "mean_difference": -0.06, "mean_absolute_difference_as_percent_of_the_mean_size": 2.1, "mean_absolute_difference_in_changes_between_members_as_percent_of_their_mean_size": 6.5}, "PBEsol against r²SCAN": {"on_each_member's_sign": {"agree": 2, "disagree": 0}, "on_each_pair's_order": {"agree": 1, "disagree": 0}, "mean_difference": -0.54, "mean_absolute_difference_as_percent_of_the_mean_size": 19.1, "mean_absolute_difference_in_changes_between_members_as_percent_of_their_mean_size": 141.9}, "RPBE against r²SCAN": {"on_each_member's_sign": {"agree": 2, "disagree": 0}, "on_each_pair's_order": {"agree": 1, "disagree": 0}, "mean_difference": 0.075, "mean_absolute_difference_as_percent_of_the_mean_size": 2.7, "mean_absolute_difference_in_changes_between_members_as_percent_of_their_mean_size": 22.6}}}]}